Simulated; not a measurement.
{"formula": "NbFe6Ge6", "space_group": "P6/mmm", "property": "altermagnetism and spin splitting", "method": {"name": "r²SCAN", "program": "dft", "known_error": "Its classing of a given order agreed with a second analysis for all 137 antiferromagnets in our tests, so it is as sure as the calculated order and structure."}, "notes": ["The remaining notes are on the crystal's structure and ground state.", "r²SCAN puts the magnetic metals Cr, Fe and Co too low in energy beside many of their compounds, so one that has been made can seem unstable, most of all where that element is among its competing phases.", "r²SCAN can give a metal moments that are too large, or that the real one lacks, and can choose the wrong order."], "structure": {"cell": {"a": 5.017, "c": 8.115}, "sites": [["Nb", "1a", 0, 0, 0], ["Fe", "6i", 0.5, 0, 0.2497], ["Ge", "2c", "1/3", "2/3", 0], ["Ge", "2d", "1/3", "2/3", 0.5], ["Ge", "2e", 0, 0, 0.333]], "relaxed_in": "r²SCAN", "starting_structure": "a calculated one from the Materials Project"}, "values": {"is_altermagnet": false, "largest_spin_moment_within_a_sphere_μB": 2.5, "best_other_order_less_best_altermagnet_meV_per_magnetic_atom": -322}, "measured": ["Measured: ordered moment 2.05 μB (for Fe, 2 K, powder neutron diffraction)."], "ground_state": {"method": "r²SCAN", "program": "dft", "energy_above_hull_meV_per_atom": 11, "magnetic_order": "antiferromagnetic"}, "notes_on_the_results": {"notes": ["In the calculated order, spins are parallel out to 2.51 Å, and opposed in all of the Fe–Fe pairs at 4.06 Å and in none at 4.35 Å. The real crystal's pattern can be another.", "It isn't an altermagnet, since an inversion takes one spin's atoms to the other's, which makes the two spins' bands the same at every k-point. Of the orders that were searched, the best altermagnet lies 322 meV per Fe higher. That compares the best order of each sort on the structure and k-points of the search's rougher runs, and so leaves out what each gains by relaxing."]}}